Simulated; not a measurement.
{"formula": "Y2FeIr4Ge3", "space_group": "P-4m2", "property": "Mössbauer parameters", "of": {"nucleus": "193Ir"}, "method": {"name": "r²SCAN", "program": "dft", "known_error": "These runs use the DFT code's usual PAW data, as the ground state did."}, "notes": ["The hyperfine field rests on the calculated magnetic order, leaves out its orbital and dipolar parts, which can be as large, and isn't given as a value. It has hardly been tested at this nucleus, and may be several times off.", "Spin–orbit coupling is left out, which can move the gradients at and beside Ir. In our tests it moved some heavy elements' by next to nothing, and Bi's in Bi₂Se₃ by over half.", "The gradients are those of the magnetic state, whose order, uneven filling of the orbitals or slight distortion can give a site a gradient or an asymmetry that the structure's symmetry forbids.", "The remaining notes are on the crystal's structure and ground state.", "r²SCAN puts the magnetic metals Cr, Fe and Co too low in energy beside many of their compounds, so one that has been made can seem unstable, most of all where that element is among its competing phases.", "r²SCAN can give a metal moments that are too large, or that the real one lacks, and can choose the wrong order."], "values": {"sites": {"Ir1": {"isomer_shift_mm_per_s": -0.43, "quadrupole_splitting_mm_per_s": 2.06, "Vzz_1e21_V_per_m2": 13.4, "asymmetry": 0, "Vzz_axis": "along c", "contact_hyperfine_field_T": null}, "Ir2": {"isomer_shift_mm_per_s": -0.49, "quadrupole_splitting_mm_per_s": 2.28, "Vzz_1e21_V_per_m2": 14.8, "asymmetry": 0, "Vzz_axis": "along c", "contact_hyperfine_field_T": null}, "Ir3": {"isomer_shift_mm_per_s": 1.06, "quadrupole_splitting_mm_per_s": 1.91, "Vzz_1e21_V_per_m2": 12.3, "asymmetry": 0.15, "Vzz_axis": "at right angles to c", "contact_hyperfine_field_T": null}}, "mean_isomer_shift_mm_per_s": 0.3}, "structure": {"cell": {"a": 4.135, "c": 10.228}, "sites": [["Y", "2g", 0, 0.5, 0.2513], ["Fe", "1a", 0, 0, 0], ["Ir", "1c", 0.5, 0.5, 0.5], ["Ir", "1d", 0, 0, 0.5], ["Ir", "2g", 0, 0.5, 0.8684], ["Ge", "1b", 0.5, 0.5, 0], ["Ge", "2g", 0, 0.5, 0.6328]], "relaxed_in": "r²SCAN", "starting_structure": "a calculated one from the Alexandria database"}, "ground_state": {"method": "r²SCAN", "program": "dft", "energy_above_hull_meV_per_atom": 48, "magnetic_order": "antiferromagnetic"}, "notes_on_the_results": {"notes": ["The parameters are for atoms at rest. Velocities are for the γ ray of 73 keV. The splitting has the sign of eQVzz, for the ground level's tabulated quadrupole moment Q of +751 mb (Stone, IAEA, INDC(NDS)-0833, 2021). A site's number counts its element's sites in the structure's order.", "At Ir1 the calculation gives a contact hyperfine field of zero.", "At Ir2 the calculation gives a contact hyperfine field of zero.", "At Ir3 the calculation gives a contact hyperfine field of zero.", "By Löwdin's projections in the DFT code, Ir1's d orbitals hold 8.11 electrons, and dxy + dx²−y² − (dxz + dyz)/2 − dz² is −0.15, with z along the axis of Vzz; Ir2's d orbitals hold 8.11 electrons, and dxy + dx²−y² − (dxz + dyz)/2 − dz² is −0.16, with z along the axis of Vzz; Ir3's d orbitals hold 8.16 electrons, and dxy + dx²−y² − (dxz + dyz)/2 − dz² is −0.03, with z along the axis of Vzz. These counts move charge from anions to cations, so they compare only between sites with like neighbours, and to about 0.03 electron. A positive imbalance makes Vzz more positive, but uneven p orbitals, which aren't counted, often outweigh it.", "The isomer shift is against Ir metal, from the density at the nucleus by a straight line that is fitted to the measured shifts of 7 sites. So few sites make the known error itself unsure, and five of them are complex ions, which we calculated in salts of our own choice."]}, "run_times": {"this_property": ["r²SCAN single point with electric field gradients (20 atoms, 512 k-points, spin-polarised): 4.0 min on 16 vCPUs (Intel Xeon).", "r²SCAN single point with electric field gradients on a coarser k-mesh as a check (20 atoms, 243 k-points, spin-polarised): 6.0 min on 4 vCPUs (Intel Xeon).", "r²SCAN single point (20 atoms, 243 k-points, spin-polarised): 80 s on 16 vCPUs (AMD EPYC).", "Together these used 1.8 vCPU-hours."]}}